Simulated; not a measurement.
{"formula": "Sr4CuSn8", "space_group": "Pmm2", "property": "Bader charges", "method": {"name": "r²SCAN, with Bader's analysis of the density", "program": "our DFT code", "known_error": "In our tests on over 100 crystals, our DFT code's and VASP's mean charges of an element differed by 0.01 e in the median, and by about 0.3 e at most, in perchlorates, where our DFT code's match a calculation with all the electrons."}, "notes": ["Sites are numbered by element in the order of the structure's list, and are given only where an element's atoms differ by 0.05 e or more.", "A Bader charge is not an oxidation state: in a salt it's usually smaller, and in an alloy it also counts how the atoms share the space.", "Our own script averages the atoms' charges, and gives any maximum of the density on a bond between two like atoms of a non-metal or metalloid to those atoms.", "Electrons between the atoms, as in an electride, count as an atom's unless the density has a maximum there.", "The values leave out spin–orbit coupling."], "values": {"mean_charges_e": {"Sr": 1.37, "Cu": -0.46, "Sn": -0.63}, "charges_of_unlike_sites_e": {"Sn1": -0.53, "Sn2": -0.72, "Sn3": -0.86, "Sn4": -0.37, "Sn5": -0.82, "Sn6": -0.37, "Sn7": -0.83, "Sn8": -0.53}, "mean_basin_volumes_Å3": {"Sr": 21.0, "Cu": 18.9, "Sn": 37.1}}, "structure": {"cell": {"a": 4.45, "b": 4.412, "c": 20.37}, "sites": [["Sr", "1a", 0, 0, 0], ["Sr", "1b", 0, 0.5, 0.5043], ["Sr", "1c", 0.5, 0, 0.2231], ["Sr", "1d", 0.5, 0.5, 0.7222], ["Cu", "1a", 0, 0, 0.7857], ["Sn", "1a", 0, 0, 0.3657], ["Sn", "1a", 0, 0, 0.6578], ["Sn", "1b", 0, 0.5, 0.1547], ["Sn", "1b", 0, 0.5, 0.8646], ["Sn", "1c", 0.5, 0, 0.573], ["Sn", "1c", 0.5, 0, 0.8615], ["Sn", "1d", 0.5, 0.5, 0.0687], ["Sn", "1d", 0.5, 0.5, 0.3624]], "relaxed_in": "r²SCAN", "starting_structure": "a calculated one from the Alexandria database"}, "ground_state": {"method": "r²SCAN", "program": "our DFT code", "energy_above_hull_meV_per_atom": 116, "magnetic_order": "none"}, "run_times": {"this_property": ["Our DFT code, r²SCAN single point with Bader charges (13 atoms, 216 k-points): 49 s on 16 vCPUs (Intel Xeon)."]}}